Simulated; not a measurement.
{"formula": "NaLiMgGe", "space_group": "F-43m", "property": "relaxed structure and formation energy", "method": {"name": "r²SCAN", "program": "dft", "known_error": "On alloys and other crystals with few anions or none in our tests, it missed measured formation enthalpies by 0.05 eV per atom and volumes by 1.5% on average. Its competing phases and elements may have used any of our builds. Put on one zero, their energies agreed within 0.13 meV per atom in nine of ten, but about one magnetic run in fifty ended in another state."}, "notes": ["A learned potential took the relaxation's first steps, and DFT finished it. No distortion of lower symmetry was looked for, except any that an order of spins or orbitals brings, so the crystal may be unstable against one.", "The hull is built from a list of measured and predicted phases of these elements, in the same method. Most of those were relaxed by a learned potential and then loosely by DFT, which in a few left the potential's cell as it was.", "The formation energy is relative to bcc Na, bcc Li, hcp Mg and diamond Ge.", "Our list of phases has no other structure of this formula, so none was compared."], "caution": "Some of these results are doubtful; see the notes after them.", "structure": {"cell": {"a": 6.66}, "sites": [["Na", "4a", 0, 0, 0], ["Li", "4c", 0.25, 0.25, 0.25], ["Mg", "4d", 0.75, 0.75, 0.75], ["Ge", "4b", 0.5, 0.5, 0.5]], "relaxed_in": "r²SCAN", "before_relaxation": {"source": "a calculated one from the Alexandria database", "space_group": "F-43m", "cell": {"a": 6.723}, "sites": [["Na", "4a", 0, 0, 0], ["Li", "4c", 0.25, 0.25, 0.25], ["Mg", "4d", 0.75, 0.75, 0.75], ["Ge", "4b", 0.5, 0.5, 0.5]]}}, "values": {"formation_energy_eV_per_atom": -0.257, "energy_above_hull_meV_per_atom": 51, "cohesive_energy_eV_per_atom": 2.32, "band_gap_eV": 0.27, "gap_is_direct": false, "least_direct_gap_eV": 0.98, "density_g_per_cm3": 2.85, "volume_Å3_per_atom": 18.46, "magnetic_order": "none", "dimensions_of_bonding": 3, "is_polar": false, "nearest_neighbours_Å": {"Li–Ge": 2.88, "Na–Li": 2.88, "Na–Mg": 2.88}, "neighbours": {"Na": "4 Li at 2.88 Å, 4 Mg at 2.88 Å and 6 Ge at 3.33 Å", "Li": "4 Na at 2.88 Å, 4 Ge at 2.88 Å and 6 Mg at 3.33 Å", "Mg": "4 Na at 2.88 Å, 4 Ge at 2.88 Å and 6 Li at 3.33 Å", "Ge": "4 Li at 2.88 Å, 4 Mg at 2.88 Å and 6 Na at 3.33 Å"}, "lowest_mixture_of_other_formulas": [{"formula": "Li2MgGe", "space_group": "P6_3mc", "share_of_atoms": 0.5, "formation_energy_eV_per_atom": -0.395, "structure_is_from": "our own calculations"}, {"formula": "Na2MgGe", "space_group": "P6_3/mmc", "share_of_atoms": 0.5, "formation_energy_eV_per_atom": -0.22, "structure_is_by_analogy": true}], "energy_above_that_mixture_meV_per_atom": 51}, "notes_on_the_results": {"notes": ["With a gap as narrow as this crystal's, r²SCAN can put the wrong valley lowest, as it does in Ge.", "No moments survive from a start with parallel spins.", "The band gap is indirect, from Γ to X. The least direct gap lies at Γ.", "In r²SCAN, a gap as narrow as this crystal's is often half the real one, or less."]}, "run_times": {"relaxation_and_ground_state": ["The learned potential PET-MAD, first guess at the structure, which DFT may not use (4 atoms): 10 s on 4 vCPUs (AMD EPYC).", "r²SCAN single point, 4 runs (4 atoms): from 5 s (6×6×6 k-mesh, light settings) to 8 s (6×6×6 k-mesh, spin-polarised, light settings) on 4 vCPUs (Intel Xeon), summing to 27 s.", "r²SCAN relaxation (4 atoms, 6×6×6 k-mesh, 4 steps): 7 s on 4 vCPUs (Intel Xeon).", "r²SCAN single point with band energies, 3 runs (4 atoms, 7×7×7 k-mesh): from 9 s (bands at 12 k-points) to 11 s (bands at 72 k-points) on 4 vCPUs (Intel Xeon), summing to 29 s.", "Together these used 4.9 vCPU-minutes."]}}